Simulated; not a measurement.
{"formula": "CrF2", "space_group": "P2_1/c", "property": "relaxed structure and ground state", "method": {"name": "MS2", "program": "VASP 6.6.1", "in_general": "The crystal is relaxed with density functional theory in VASP, a plane-wave PAW code, using MS2, a meta-GGA functional, with spin. DFT starts from a learned potential's guess (PET-MAD or PET-OMat) where that lies near the starting structure, and from the starting structure too where the guess goes far. A few collinear magnetic orders are tried wherever a moment survives, and the relaxation keeps the starting symmetry unless such an order lowers it. All this is at 0 K, for perfectly ordered crystals, without zero-point energy, spin–orbit coupling, a Hubbard U or long-range dispersion forces. VASP gives the energies, forces and stresses, and our own optimiser moves the atoms and the cell, with the stress corrected for the finite cutoff. In our tests, runs on one structure settled in states up to 0.17 eV per atom apart, and volumes were up to 8% too small."}, "values": {"volume_Å3_per_atom": 13.23, "density_g_per_cm3": 3.76, "formation_energy_eV_per_atom": -2.349, "band_gap_eV": 2.04, "least_direct_gap_eV": 2.25, "magnetic_order": "antiferromagnetic", "net_spin_moment_μB_per_formula_unit": 0.0, "largest_atomic_spin_moment_μB": 3.02}, "structure": {"cell": {"a": 3.664, "b": 4.626, "c": 5.483, "beta": 121.31}, "sites": [["Cr", "2a", 0, 0, 0], ["F", "4e", 0.2407, 0.1984, 0.7955]], "relaxed_in": "MS2", "starting_structure": "a measured one from the Crystallography Open Database", "before_relaxation": {"space_group": "P2_1/c", "cell": {"a": 3.505, "b": 4.718, "c": 5.561, "beta": 122.27}, "sites": [["Cr", "2a", 0, 0, 0], ["F", "4e", 0.253, 0.203, 0.797]]}}, "measured": ["Measured at an unlisted temperature: a = 3.505 Å, b = 4.718 Å, c = 5.561 Å and β = 122.27° (Wyckoff, Crystal Structures, volume 1, 1963; COD 9009095). The relaxed volume is 2.1% larger. In the measured cell, the relaxed fractional coordinates put every atom within 0.05 Å of its measured place."], "notes_on_the_results": {"notes": ["Relaxed CrF₂: space group P2_1/c, 6 atoms in the primitive cell, 13.23 Å³ per atom, 3.76 g/cm³", "Neighbours: Cr has 6 F (2 at 1.97, 2 at 1.98 and 2 at 2.57 Å). F has 3 Cr (1 at 1.97, 1 at 1.98 and 1 at 2.57 Å, the nearest two 131° apart). The shortest Cr–Cr distance is 3.59 Å.", "The strongest bonds, judged by their lengths, form layers, but the longer bonds between those, of which the shortest is Cr–F at 2.57 Å, add up to enough for the network to count as three-dimensional. They wouldn't if all were about 0.1 Å longer, so calling it three-dimensional says little about how firmly the layers hold.", "Formation energy: −2.349 eV per atom, from antiferromagnetic bcc Cr (space group Im-3m) and F₂ molecules.", "Magnetism: antiferromagnetic, with no net moment. Spins are opposed in all of the Cr–Cr pairs at 3.59 Å and in none at 3.66 Å. The spins form alternating (001) layers, 2.3 Å apart. The moments within atomic spheres, whose radii are about 0.4 of each atom's shortest bond and so grow with it, are Cr ±3.02 μB.", "This is the lowest state found from ten collinear starts. On the structure relaxed from parallel spins, rougher runs with fewer k-points give the states these energies in meV per Cr, by the share of Cr–Cr pairs that are opposed: this order (all at 3.60 Å, none at 3.64 Å and none at 4.76 Å), −10.7; half at 3.60 Å, none at 3.64 Å and all at 4.76 Å, −8.4; half at 3.60 Å, none at 3.64 Å and none at 4.76 Å, −6.6; all at 3.60 Å, all at 3.64 Å and all at 4.76 Å, −5.0; parallel, 0. With each relaxed and with the full k-points, this state lies 11.5 meV per Cr below parallel spins. The list leaves out further states, from −0.9 up.", "Band gap (MS2): 2.04 eV, indirect, from the zone-boundary point k = (0, 0, 0.5) to Γ. The least direct gap is 2.25 eV, at Γ. Here k is in the reciprocal axes of the conventional cell."]}, "run_times": {"this_calculation": ["VASP, MS2 single point, 17 runs (spin-polarised, light settings): from 1.7 min (6 atoms, 60 k-points) to 7.6 min (12 atoms, 32 k-points) on 4 vCPUs, summing to 66 min.", "The learned potential PET-OMat, finite-difference Hessian to precondition DFT's relaxation, 3 runs (6 atoms): 8 to 11 s each on 4 vCPUs (Intel Xeon), summing to 28 s.", "VASP, MS2 relaxation, 3 runs (6 atoms, spin-polarised): from 14 min (60 k-points, 7 steps) to 16 min (270 k-points, 4 steps) on 16 vCPUs (AMD EPYC), summing to 45 min.", "VASP, MS2 single point with band energies (6 atoms, 270 k-points, bands at 419 k-points, spin-polarised): 12 min on 16 vCPUs (AMD EPYC).", "Together these used 20 vCPU-hours."]}}